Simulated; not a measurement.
{"formula": "Na2Co(HPO3)2", "space_group": "P2_12_12_1", "property": "effective masses", "method": {"name": "r²SCAN+U without spin–orbit coupling or phonons, as the bare bands' conductivity masses, averaged over each edge's carriers at 300 K", "program": "The DFT code and BoltzTraP2 26.3.1"}, "notes": ["A carrier's mass is the harmonic mean over directions.", "The distance to the next band is the least at one k-point, among the states within 0.1 eV of the edge.", "The moments are held in their order, which a real crystal may have lost at 300 K. Another order, even of nearly the same energy, can halve or double a heavy mass.", "Values are capped at 50 mₑ. A heavier mass is only rough, and the interpolation's noise can make it far too light.", "These masses can depend strongly on the U, and with the same U two codes differed by a quarter in one of our tests. Real carriers in such a crystal may hop as small polarons, which are left out.", "Coordinates of k are in the reciprocal axes of the conventional cell.", "The remaining notes are on the crystal's structure and ground state.", "In our tests on oxides, the gap in r²SCAN with a U missed measured ones by 0.5 eV on average, and was about as often too wide as too narrow.", "r²SCAN+U can choose the wrong magnetic order, or give one to a crystal that really has none.", "With a U, an order of the d orbitals can distort a crystal far more than it really does."], "caution": "Some of these results are doubtful; see the notes after them.", "structure": {"cell": {"a": 5.398, "b": 9.114, "c": 12.054}, "sites": [["Na", "4a", 0.2294, 0.0252, 0.4043], ["Na", "4a", 0.2472, 0.4236, 0.2815], ["Co", "4a", 0.2452, 0.1152, 0.1616], ["H", "4a", 0.2408, 0.753, 0.4213], ["H", "4a", 0.2491, 0.7626, 0.0676], ["P", "4a", 0.2348, 0.2501, 0.6838], ["P", "4a", 0.2454, 0.6237, 0.4839], ["O", "4a", 0.0088, 0.5392, 0.4559], ["O", "4a", 0.0178, 0.8203, 0.7943], ["O", "4a", 0.0271, 0.4624, 0.9451], ["O", "4a", 0.0477, 0.6529, 0.2183], ["O", "4a", 0.2403, 0.3305, 0.1055], ["O", "4a", 0.2467, 0.9044, 0.2323]], "relaxed_in": "r²SCAN+U (U = 2.3 eV on Co)", "starting_structure": "a measured one from the Crystallography Open Database"}, "values": {"electron_mass_mₑ": "over 50", "electron_masses_by_direction_mₑ": {"along b": 31, "along a": "over 50", "along c": "over 50"}, "electron_density_of_states_mass_mₑ": 20, "effective_density_of_conduction_states_at_300_K_per_cm3": 2.3e+21, "conduction_bottom_at": "zone-boundary point k = (0, 0, 0.5)", "distance_to_the_next_conduction_band_of_its_spin_eV": 0.0, "hole_mass_mₑ": 17, "hole_masses_by_direction_mₑ": {"along a": 6.2, "along b": "over 50", "along c": "over 50"}, "hole_density_of_states_mass_mₑ": 14, "effective_density_of_valence_states_at_300_K_per_cm3": 1.3e+21, "valence_top_at": "zone-boundary point k = (0.5, 0, 0.5)", "distance_to_the_next_valence_band_of_its_spin_eV": 0.0}, "ground_state": {"method": "r²SCAN+U", "program": "dft", "energy_above_hull_meV_per_atom": 12, "magnetic_order": "antiferromagnetic"}, "notes_on_the_results": {"notes": ["Electrons, whose edge lies at the zone-boundary point k = (0, 0, 0.5): 31.1 mₑ along b, 130 along a and 12000 along c, with a harmonic mean of 75. Their density-of-states mass, with all bands and valleys, is 20.1 mₑ. At the edge's own wavevector, the next band of its spin lies 0.08 eV higher. Among the states within 0.1 eV of the edge, that vertical distance falls to zero.", "Holes, whose edge lies at the zone-boundary point k = (0.5, 0, 0.5): 6.19 mₑ along a, 91 along b and 570 along c, with a harmonic mean of 17.2. Their density-of-states mass, with all bands and valleys, is 13.8 mₑ. At the edge's own wavevector, the next band of its spin lies 0.03 eV lower. Among the states within 0.1 eV of the edge, that vertical distance falls to zero.", "The remaining notes are on the crystal's structure and ground state.", "The crystal's relaxation began in space group Pnma with 52 atoms in the primitive cell, and didn't keep that symmetry.", "The lowest calculated mixture of competing phases rests on the fitted energy of Co, with which that metal's compounds are usually off by 0.1 eV for each of its atoms, and seldom by over 0.3. Alloys and other metal-rich compounds of Co are left out in r²SCAN+U, and one of them might lower the mixture."], "on_the_method": {"known_error": "We have no test on magnets or on bands as narrow as its electrons' and holes', whose masses depend strongly on the functional and the U, and whose real carriers often hop as small polarons."}}, "run_times": {"this_property": ["r²SCAN+U single point with band energies, 4 runs (52 atoms, 60 k-points, spin-polarised): from 1.7 min (bands at 33 k-points) to 10 min (bands at 320 k-points) on 16 vCPUs (AMD EPYC), summing to 25 min.", "BoltzTraP2, band interpolation and Boltzmann transport (52 atoms, 12 bands, 96 irreducible k-points): 5 s on 4 vCPUs (Intel Xeon).", "Together these used 6.7 vCPU-hours."]}}